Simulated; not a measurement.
{"formula": "Ba6RhAu2", "space_group": "Pnnm", "property": "electric field gradients and quadrupole couplings", "method": {"name": "r²SCAN", "program": "dft", "known_error": "These runs use's own PAW data, which differ from the ground state's."}, "notes": ["The gradients are for atoms at rest. Vzz is the tensor's principal value of largest size. A coupling is the size of eQVzz/h, for the isotope's tabulated quadrupole moment Q (Stone, IAEA, INDC(NDS)-0833, 2021). A site's number counts its element's sites in the structure's order.", "Spin–orbit coupling is left out, which can move the gradients at and beside Au. In our tests it moved some heavy elements' by next to nothing, and Bi's in Bi₂Se₃ by over half."], "caution": "Some of these results are doubtful; see the notes after them.", "structure": {"cell": {"a": 7.656, "b": 8.072, "c": 13.633}, "sites": [["Ba", "4g", 0.2205, 0.3168, 0], ["Ba", "8h", 0.2304, 0.8419, 0.1586], ["Rh", "2a", 0, 0, 0], ["Au", "4f", 0, 0.5, 0.1772]], "relaxed_in": "r²SCAN", "starting_structure": "a calculated one from the Alexandria database"}, "values": {"sites": {"Ba1": {"Vzz_1e21_V_per_m2": -0.82, "asymmetry": 0.03, "isotope": "137Ba", "quadrupole_coupling_size_MHz": 4.68, "highest_NQR_line_MHz": 2.34}, "Ba2": {"Vzz_1e21_V_per_m2": 5.83, "asymmetry": 0.79, "isotope": "137Ba", "quadrupole_coupling_size_MHz": 33.3, "highest_NQR_line_MHz": 18.3}, "Rh": {"Vzz_1e21_V_per_m2": 0.69, "asymmetry": 0.08}, "Au": {"Vzz_1e21_V_per_m2": 5.49, "asymmetry": 0.02, "Vzz_axis": "at 58° to its shortest bond (to Ba)", "isotope": "197Au", "quadrupole_coupling_size_MHz": 72.6, "highest_NQR_line_MHz": 36.3}}}, "ground_state": {"method": "r²SCAN", "program": "dft", "energy_above_hull_meV_per_atom": 0, "magnetic_order": "none", "kind_of_order_is_decided_in_this_method": false}, "notes_on_the_results": {"notes": ["Among the atoms of Au, Vzz lies along 2 different directions.", "By Löwdin's projections in the DFT code, Au's d orbitals hold 9.71 electrons, and dxy + dx²−y² − (dxz + dyz)/2 − dz² is 0.00, with z along the axis of Vzz. These counts move charge from anions to cations, so they compare only between sites with like neighbours, and to about 0.03 electron. A positive imbalance makes Vzz more positive, but uneven p orbitals, which aren't counted, often outweigh it.", "The gradient at Au is less sure than the known error says. Those of linear gold(I) were 11 to 38% too small, and those of square-planar gold(III) up to 1.9 mm/s off, most of all where the measured one is near zero.", "At Ba1, Ba2 and Rh, a coarser mesh of k-points may change the gradient by up to a quarter, or by 0.04 × 10²¹ V/m² where it is small."]}, "run_times": {"this_property": ["r²SCAN single point with electric field gradients (18 atoms, 224 k-points): 3.2 min on 4 vCPUs (Intel Xeon).", "r²SCAN single point with electric field gradients on a coarser k-mesh as a check (18 atoms, 120 k-points): 66 s on 4 vCPUs (Intel Xeon).", "r²SCAN single point (18 atoms, 120 k-points): 76 s on 16 vCPUs (Intel Xeon).", "Together these used 38 vCPU-minutes."]}}